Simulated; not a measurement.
{"material": "amorphous Y₂O₃", "defect": "interstitial Cu", "method": "These results are calculated by density functional theory, in the hybrid HSE06 unless a key names another functional. The film is modelled by 6 periodic cells, with no surface, which were chosen from 12 for a low energy and a wide gap. First the learned potential PET-MAD-S 1.6 quenched them from the melt at about 600 K/ps, with springs to keep hot anions from pairing. r²SCAN then aged each by keeping whichever of over 100 local disturbances lowered it, and r²SCAN+rVV10 relaxed it to zero stress. Plain r²SCAN then relaxed its atoms once more. Each site is a random hollow of a cell. The film only relaxes about the defect, and isn't melted or annealed with it, so an impurity that was there during growth may be bonded otherwise. The search can move the defect by a bond or more, and to another place at each charge. Our plane-wave PAW DFT code relaxed each charge at fixed volume and spin, first in r²SCAN (500 eV) from distorted starts and from the neighbouring charges' structures, and then in HSE06 (450 eV) from the best of those, at the k-point (¼, ¼, ¼), with Γ too for the band edges. Spin–orbit coupling and zero-point motion are left out. Charged cells have Kumagai and Oba's correction, and vertical levels that of Gake et al., both in our own code, with the film's dielectric constants from perturbation theory in r²SCAN, at Γ in one to three of its cells.", "known_error": "In our tests, mostly on vacancies, H and main-group guests in oxides and nitrides, a site's thermodynamic level in HSE06 moved by 0.05 eV in VASP at the same structures (root mean square), by 0.2 in a cell four times as large, and by 0.2 with 60% more starts, which moved a mean of six sites by 0.1. Most hardly moved, and a few by 1 eV or more. Those starts moved HSE06's vertical levels by 0.4 eV, and formation energies in both HSE06 and r²SCAN by 0.2, apart from two sites in Si₃N₄. Where we compared them, HSE06's gaps of such cells lay from about 1.5 eV under measured ones (SiO₂ and AlN) to about 1 over (Nb₂O₅), so whether a level near an edge is in a real film's gap isn't settled.", "check_against_measurements": "In HSE06, eleven vertical levels in amorphous oxides were 0.9 eV from measured absorption, photoemission and detrapping energies (root mean square), which misses our bar of 0.6, though an absorption also has the attraction that these leave out. The error in a change was 1.2 eV, against 2.1 for predicting none. HSE06's thermodynamic levels in two silicate glasses failed against redox potentials in melts: under 80% of pairs were in order, and changes were worse than predicting none. A melt compensates each charge and these cells don't, and the errors follow the defect's charge, by about 1 eV for each unit.", "definitions": "A level is the Fermi level at which two relaxed charges are equal in energy, whatever barrier lies between them. A vertical level keeps the atoms of its first charge, and has no attraction between electron and hole. Each method's edges are its own highest filled and lowest empty levels of the same cell with nothing added. They can be tail states, and they and the film's own traps can lie on the miscoordinated atoms that a fast quench leaves. U is the level at which a charge gains an electron less that at which it loses one. It is given only at sites where every carrier is on or beside the defect, and the spin on the Cu changes in both steps with no bond between anions made or broken, so its mean needn't be the difference of the mean levels. A carrier counts as spread if under about half of it lies in a sphere of 15 atoms' volume. So small a cell can't hold a shallow, hydrogen-like state. A state with no unpaired electron is spin-restricted. Each method has its own state of each charge, which is the lowest that it found, except that one with a spread carrier has to be 0.7 eV lower to count, and one with a carrier trapped elsewhere 0.5 eV. Charges that weren't tried can be lower, as the film itself can trap further carriers. A bond is any contact within 0.45 Å of the covalent radii's sum that no third atom bridges at over 80°. Formation energies have the Fermi level at the method's own valence edge, and exchange atoms with fcc Cu. They leave out what the glass itself gained, where undoing the defect shows a gain. If the Cu held all the change, its formal valence would be the charge. An atom's spin or share is that in its Voronoi cell.", "charges_tried": ["+3", "+2", "+1", "0", "−1"], "site": "5 of 6", "place_angstrom": [10.33, 5.28, 6.29], "the_host_cells_atoms_by_number_of_bonds_in_r2scan": {"O": {"3": 5, "4": 52, "5": 5, "6": 1}, "Y": {"5": 7, "6": 26, "7": 9}}, "structure_before_relaxing_made_from_the_r2scan_host": {"lattice_angstrom": [[11.606, -0.071, -0.115], [-0.07, 11.748, 0.019], [-0.113, 0.019, 11.492]], "positions_angstrom": {"O1": [10.02, 11.46, 0.29], "O2": [5.83, 6.68, 4.53], "O3": [5.12, 6.99, 0.14], "O4": [5.86, 2.16, 5.34], "O5": [7.75, 8.79, 0.05], "O6": [5.95, 8.96, 6.65], "O7": [10.16, 11.5, 8.87], "O8": [7.33, 9.49, 8.81], "O9": [3.07, 3.75, 8.38], "O10": [5.1, 6.6, 9.06], "O11": [9.35, 2.87, 2.49], "O12": [8.07, 8.99, 4.51], "O13": [7.64, 5.45, 11.16], "O14": [9.3, 3.18, 8.11], "O15": [1.24, 4.76, 2.59], "O16": [7.51, 0.63, 9.1], "O17": [7.93, 6.79, 2.24], "O18": [1.16, 11.25, 11.47], "O19": [6.03, 9.17, 2.44], "O20": [0.23, 3.73, 6.17], "O21": [3.71, 4.1, 11.32], "O22": [0.75, 6.33, 7.71], "O23": [4.55, 1.02, 8.85], "O24": [3.56, 6.6, 2.32], "O25": [1.36, 7.39, 4.32], "O26": [1.28, 2.33, 0.4], "O27": [5.48, 4.69, 6.63], "O28": [10.47, 6.17, 4.54], "O29": [8.05, 6.95, 6.63], "O30": [3.5, 7.1, 6.79], "O31": [1.9, 6.81, 10.3], "O32": [2.93, 2.12, 5.91], "O33": [4.46, 9.83, 8.83], "O34": [0.55, 2.98, 9.22], "O35": [1.55, 0.53, 8.9], "O36": [5.76, 4.65, 2.21], "O37": [11.71, 2.28, 3.41], "O38": [7.71, 11.38, 6.36], "O39": [3.32, 11.13, 2.91], "O40": [9.93, 2.49, 11.21], "O41": [8.01, 4.54, 4.17], "O42": [1.34, 8.44, 1.75], "O43": [7.36, 2.76, 0.34], "O44": [10.38, 8.77, 10.64], "O45": [3.64, 4.59, 4.29], "O46": [10.52, 8.72, 7.36], "O47": [6.99, 11.58, 0.38], "O48": [9.33, 1.84, 5.33], "O49": [1.23, 9.65, 5.9], "O50": [4.47, 11.13, 6.07], "O51": [4.02, 9.57, 11.51], "O52": [10.23, 5.37, 1.35], "O53": [5.89, 11.7, 3.49], "O54": [3.1, 2.28, 2.96], "O55": [11.45, 0.51, 6.31], "O56": [3.75, 8.88, 4.64], "O57": [10.14, 8.36, 1.98], "O58": [1.7, 9.36, 8.74], "O59": [6.21, 3.4, 9.33], "O60": [-1.37, 5.92, 9.82], "O61": [0.49, 11.15, 2.89], "O62": [3.98, 0.79, 0.1], "O63": [8.89, 11.62, 3.09], "Y64": [11.05, 4.48, 8.16], "Y65": [1.29, 2.04, 7.31], "Y66": [5.9, 6.76, 6.98], "Y67": [10.87, 0.44, 4.15], "Y68": [3.0, 7.7, 0.5], "Y69": [3.5, 4.34, 1.99], "Y70": [5.75, 9.66, 4.62], "Y71": [9.14, 1.1, 7.5], "Y72": [5.92, 11.11, 7.82], "Y73": [2.93, 10.94, 10.0], "Y74": [8.73, 1.19, 1.16], "Y75": [2.66, 2.59, 10.25], "Y76": [5.09, 10.95, 1.5], "Y77": [8.31, 9.07, 6.86], "Y78": [11.31, 3.44, 1.38], "Y79": [1.81, 3.44, 4.46], "Y80": [5.71, 8.55, 10.22], "Y81": [5.97, 1.46, 10.52], "Y82": [1.9, 9.57, 3.72], "Y83": [8.55, 10.51, 10.28], "Y84": [10.03, 3.69, 4.56], "Y85": [9.22, 7.06, 0.11], "Y86": [4.16, 0.9, 4.5], "Y87": [3.44, 6.72, 4.57], "Y88": [11.41, 0.99, 10.36], "Y89": [11.44, 9.84, 0.88], "Y90": [5.53, 5.09, 10.64], "Y91": [0.03, 6.72, 2.7], "Y92": [8.31, 6.74, 4.47], "Y93": [8.25, 9.46, 2.32], "Y94": [2.88, 5.96, 8.52], "Y95": [5.84, 4.29, 4.56], "Y96": [0.21, 10.6, 7.73], "Y97": [4.86, 2.85, 7.46], "Y98": [8.44, 3.7, 10.05], "Y99": [0.1, 7.53, 6.05], "Y100": [5.78, 7.0, 2.2], "Y101": [7.98, 4.49, 1.81], "Y102": [2.11, 0.73, 1.7], "Y103": [7.55, 0.89, 4.58], "Y104": [3.33, 9.3, 6.91], "Y105": [0.04, 7.68, 9.42], "Cu106": [10.33, 5.28, 6.29]}}, "gap_in_hse06_ev": 5.01, "gap_in_r2scan_ev": 3.98, "levels": [{"charges": "+3/+2", "above_valence_edge_in_hse06_ev": -0.03, "below_conduction_edge_in_hse06_ev": 5.04, "above_valence_edge_in_r2scan_ev": -0.26, "notes_on_hse06": ["Here it lies below the valence edge, so charge +3 is at best metastable."]}, {"charges": "+2/+1", "above_valence_edge_in_hse06_ev": 2.04, "below_conduction_edge_in_hse06_ev": 2.97, "above_valence_edge_in_r2scan_ev": 1.22}, {"charges": "+1/0", "above_valence_edge_in_hse06_ev": 4.22, "below_conduction_edge_in_hse06_ev": 0.79, "above_valence_edge_in_r2scan_ev": 3.43}, {"charges": "0/−1", "above_valence_edge_in_hse06_ev": 3.37, "below_conduction_edge_in_hse06_ev": 1.64, "above_valence_edge_in_r2scan_ev": 2.54}, {"charges": "+1/−1", "above_valence_edge_in_hse06_ev": 3.8, "below_conduction_edge_in_hse06_ev": 1.21, "above_valence_edge_in_r2scan_ev": 2.99}], "vertical_levels": [{"from_charge": "+3", "to_charge": "+2", "above_valence_edge_in_hse06_ev": 1.6, "below_conduction_edge_in_hse06_ev": 3.41}, {"from_charge": "+2", "to_charge": "+1", "above_valence_edge_in_hse06_ev": 3.5, "below_conduction_edge_in_hse06_ev": 1.51}, {"from_charge": "+1", "to_charge": "+2", "above_valence_edge_in_hse06_ev": -0.09, "below_conduction_edge_in_hse06_ev": 5.1, "notes_on_hse06": ["Here it lies within the valence band."]}, {"from_charge": "0", "to_charge": "+1", "above_valence_edge_in_hse06_ev": 3.04, "below_conduction_edge_in_hse06_ev": 1.97}, {"from_charge": "0", "to_charge": "−1", "above_valence_edge_in_hse06_ev": 5.35, "below_conduction_edge_in_hse06_ev": -0.34, "notes_on_hse06": ["Here it lies within the conduction band."]}, {"from_charge": "−1", "to_charge": "0", "above_valence_edge_in_hse06_ev": 2.19, "below_conduction_edge_in_hse06_ev": 2.82}], "u_by_charge_in_hse06_ev": {"+2": 2.08, "+1": 2.18, "0": -0.85}, "states_in_hse06": [{"charge": "+3", "unpaired_electrons": 0, "carriers": "on or beside the defect", "formation_energy_in_r2scan_ev": -2.96, "correction_included_in_hse06_ev": 1.26, "bonds_of_the_added_Cu": "O at 1.82, O at 1.83, O at 1.85, O at 1.91 Å", "other_minima": [{"uncorrected_energy_over_this_in_hse06_ev": 0.3, "unpaired_electrons": 2}], "unpaired_electrons_tried_in_either_method": [0, 2], "starts": {"HSE06": 2, "r²SCAN": 18}, "largest_force_ev_per_angstrom": 0.03, "relaxed_positions_of_atoms_that_moved_over_0.15_angstrom": {"O2": [5.77, 6.55, 4.59], "O4": [6.12, 2.27, 5.41], "O7": [10.32, 11.44, 8.89], "O9": [2.62, 3.79, 8.32], "O14": [8.41, 3.64, 7.93], "O16": [7.66, 0.65, 9.15], "O18": [1.25, 11.23, 11.34], "O20": [0.11, 3.8, 6.01], "O21": [3.32, 4.75, 11.34], "O22": [0.55, 6.35, 7.56], "O23": [4.76, 0.87, 8.67], "O27": [5.92, 4.33, 6.8], "O31": [1.79, 7.24, 10.06], "O33": [4.62, 9.86, 8.86], "O34": [-0.72, 2.78, 8.68], "O35": [1.76, 1.21, 9.19], "O38": [7.96, 11.34, 6.44], "O40": [10.08, 2.46, 11.31], "O43": [7.51, 2.84, 0.12], "O48": [8.8, 2.36, 5.77], "O49": [0.39, 9.95, 5.26], "O50": [4.69, 11.14, 6.04], "O55": [11.24, 0.69, 6.29], "O58": [1.94, 10.01, 8.16], "O59": [5.04, 3.28, 9.67], "O60": [-1.44, 5.74, 9.62], "O61": [0.66, 11.14, 2.63], "O62": [4.09, 0.91, 0.05], "O63": [9.06, 11.62, 3.17], "Y64": [10.52, 4.66, 7.59], "Y65": [1.08, 2.25, 7.4], "Y67": [11.15, 0.07, 4.1], "Y69": [3.36, 4.47, 2.0], "Y71": [9.3, 1.21, 7.7], "Y72": [6.1, 11.14, 7.84], "Y73": [3.02, 11.12, 9.86], "Y75": [2.91, 2.8, 10.39], "Y84": [9.99, 3.66, 4.4], "Y85": [9.11, 7.15, 0.24], "Y89": [11.52, 9.81, 0.74], "Y94": [2.69, 6.01, 8.53], "Y95": [5.73, 4.31, 4.37], "Y96": [0.06, 10.62, 7.43], "Y97": [4.45, 2.72, 7.54], "Y98": [8.89, 3.9, 10.17], "Y99": [-0.09, 7.61, 5.87], "Y102": [2.25, 0.73, 1.58], "Y103": [7.73, 0.73, 4.63], "Y104": [3.63, 9.29, 6.99], "Y105": [-0.25, 7.55, 9.31], "Cu106": [7.35, 3.24, 6.5]}}, {"charge": "+2", "unpaired_electrons": 1, "carriers": "on or beside the defect", "lowest_of_the_charges_tried_at_fermi_levels": "below 2.04 eV", "formation_energy_in_r2scan_ev": -3.22, "correction_included_in_hse06_ev": 0.65, "bonds_of_the_added_Cu": "O at 1.81, O at 1.84, O at 1.89 Å", "atoms_with_most_spin": [{"atom": "Cu106", "spin": 0.69}, {"atom": "O59", "spin": 0.16, "from_the_added_atom_angstrom": 1.9, "bonds": "Cu at 1.89, Y at 2.24, Y at 2.33, Y at 2.40 Å"}], "other_minima": [{"uncorrected_energy_over_this_in_hse06_ev": 0.38, "unpaired_electrons": 1}], "unpaired_electrons_tried_in_either_method": [1], "starts": {"HSE06": 2, "r²SCAN": 20}, "largest_force_ev_per_angstrom": 0.017, "relaxed_positions_of_atoms_that_moved_over_0.15_angstrom": {"O9": [2.77, 3.64, 8.34], "O11": [9.5, 2.95, 2.51], "O14": [8.94, 3.52, 7.82], "O16": [7.65, 0.67, 9.12], "O20": [0.23, 3.64, 5.97], "O21": [3.99, 3.97, 11.26], "O23": [4.82, 1.34, 8.68], "O26": [1.39, 2.37, 0.23], "O27": [5.66, 4.58, 6.75], "O32": [2.84, 2.0, 5.81], "O34": [-0.41, 2.5, 8.67], "O35": [1.72, 0.71, 9.03], "O37": [11.99, 2.0, 3.09], "O43": [7.52, 2.86, 0.35], "O44": [10.43, 8.62, 10.7], "O54": [3.21, 2.3, 2.86], "O59": [6.65, 3.65, 9.3], "O60": [-1.3, 5.65, 9.7], "O61": [0.43, 11.02, 2.95], "O62": [4.18, 0.74, -0.13], "Y64": [10.95, 4.45, 7.84], "Y65": [1.18, 1.93, 7.27], "Y71": [9.32, 1.19, 7.56], "Y73": [2.82, 10.8, 10.1], "Y75": [2.94, 2.37, 10.27], "Y81": [6.19, 1.59, 10.46], "Y85": [9.15, 7.2, 0.28], "Y90": [5.67, 5.18, 10.61], "Y96": [0.14, 10.46, 7.71], "Y97": [4.47, 2.75, 7.13], "Y98": [8.79, 3.93, 10.17], "Y102": [1.89, 0.79, 1.83], "Y105": [0.01, 7.51, 9.46], "Cu106": [7.23, 4.07, 7.56]}}, {"charge": "+1", "unpaired_electrons": 0, "carriers": "on or beside the defect", "lowest_of_the_charges_tried_at_fermi_levels": "above 2.04 eV and below 3.80 eV", "formation_energy_in_r2scan_ev": -2.0, "correction_included_in_hse06_ev": 0.26, "bonds_of_the_added_Cu": "O at 1.79, O at 1.83 Å", "other_minima": [{"uncorrected_energy_over_this_in_hse06_ev": 0.08, "unpaired_electrons": 0}], "unpaired_electrons_tried_in_either_method": [0, 2], "starts": {"HSE06": 2, "r²SCAN": 19}, "largest_force_ev_per_angstrom": 0.042, "relaxed_positions_of_atoms_that_moved_over_0.15_angstrom": {"O9": [2.65, 3.7, 8.34], "O14": [8.82, 3.51, 8.08], "O16": [7.68, 0.62, 9.12], "O20": [0.19, 3.71, 5.99], "O21": [3.45, 4.58, 11.36], "O23": [4.78, 0.89, 8.65], "O26": [1.4, 2.41, 0.34], "O27": [5.63, 4.57, 6.76], "O31": [1.86, 7.01, 10.2], "O34": [-0.46, 2.6, 8.69], "O35": [1.8, 0.98, 9.18], "O37": [11.92, 2.06, 3.18], "O38": [7.86, 11.39, 6.43], "O40": [10.12, 2.47, 11.29], "O43": [7.53, 2.87, 0.16], "O58": [1.78, 9.67, 8.64], "O59": [5.16, 3.3, 9.6], "O60": [-1.28, 5.72, 9.7], "O62": [4.2, 0.89, -0.01], "Y64": [10.85, 4.49, 7.77], "Y71": [9.31, 1.23, 7.62], "Y75": [3.01, 2.67, 10.37], "Y81": [6.12, 1.47, 10.44], "Y85": [9.12, 7.21, 0.27], "Y93": [8.24, 9.63, 2.35], "Y96": [0.13, 10.5, 7.62], "Y97": [4.56, 2.72, 7.43], "Y98": [8.96, 3.99, 10.26], "Y102": [1.96, 0.8, 1.83], "Y105": [-0.09, 7.55, 9.4], "Cu106": [7.28, 4.1, 7.4]}}, {"charge": "0", "unpaired_electrons": 1, "carriers": "on or beside the defect", "formation_energy_in_r2scan_ev": 1.43, "bonds_of_the_added_Cu": "O at 1.90, O at 1.91, Y at 2.78, Y at 3.27 Å", "atoms_with_most_spin": [{"atom": "Cu106", "spin": 0.3}, {"atom": "Y64", "spin": 0.23, "from_the_added_atom_angstrom": 2.8, "bonds": "O at 2.17, O at 2.24, O at 2.24, O at 2.33, O at 2.48, Cu at 2.78 Å"}, {"atom": "Y84", "spin": 0.15, "from_the_added_atom_angstrom": 3.3, "bonds": "O at 2.17, O at 2.21, O at 2.31, O at 2.31, O at 2.45, Cu at 3.27 Å"}], "unpaired_electrons_tried_in_either_method": [1], "starts": {"HSE06": 2, "r²SCAN": 23}, "largest_force_ev_per_angstrom": 0.04, "relaxed_positions_of_atoms_that_moved_over_0.15_angstrom": {"O5": [7.74, 8.93, 0.1], "O9": [2.64, 3.71, 8.36], "O14": [8.74, 3.52, 8.2], "O20": [0.29, 3.68, 5.97], "O21": [3.41, 4.63, 11.32], "O23": [4.78, 0.9, 8.69], "O26": [1.41, 2.41, 0.32], "O28": [10.4, 6.22, 4.37], "O31": [1.85, 7.08, 10.19], "O34": [-0.47, 2.45, 8.61], "O35": [1.84, 1.03, 9.2], "O37": [12.07, 2.0, 3.08], "O40": [10.13, 2.47, 11.28], "O43": [7.55, 2.89, 0.2], "O46": [10.46, 8.58, 7.31], "O47": [7.03, 11.7, 0.51], "O49": [1.17, 9.45, 5.85], "O52": [10.24, 5.35, 1.18], "O54": [3.27, 2.31, 2.92], "O55": [11.75, 0.39, 6.11], "O58": [1.74, 9.76, 8.6], "O59": [5.18, 3.32, 9.63], "O60": [-1.23, 5.73, 9.72], "O62": [4.2, 0.9, 0.01], "Y64": [11.01, 4.44, 7.83], "Y66": [5.75, 6.76, 7.02], "Y71": [9.22, 1.32, 7.7], "Y75": [3.01, 2.68, 10.36], "Y81": [6.11, 1.49, 10.47], "Y84": [9.95, 3.82, 4.62], "Y85": [9.12, 7.23, 0.26], "Y93": [8.23, 9.64, 2.35], "Y96": [0.08, 10.48, 7.54], "Y97": [4.63, 2.81, 7.45], "Y98": [8.97, 4.04, 10.29], "Y102": [1.99, 0.81, 1.82], "Y105": [-0.1, 7.57, 9.37], "Cu106": [8.38, 5.1, 7.2]}}, {"charge": "−1", "unpaired_electrons": 0, "carriers": "on or beside the defect", "lowest_of_the_charges_tried_at_fermi_levels": "above 3.80 eV", "formation_energy_in_r2scan_ev": 3.97, "correction_included_in_hse06_ev": -0.08, "bonds_of_the_added_Cu": "O at 2.11, O at 2.40, Y at 2.97, Y at 3.04, Y at 3.22 Å", "other_minima": [{"uncorrected_energy_over_this_in_hse06_ev": 0.26, "unpaired_electrons": 0}], "unpaired_electrons_tried_in_either_method": [0], "starts": {"HSE06": 2, "r²SCAN": 27}, "largest_force_ev_per_angstrom": 0.028, "relaxed_positions_of_atoms_that_moved_over_0.15_angstrom": {"O7": [10.14, 11.32, 8.88], "O9": [4.2, 4.15, 8.76], "O10": [5.3, 6.78, 9.01], "O11": [9.57, 2.93, 2.59], "O14": [10.73, 2.35, 8.53], "O20": [0.23, 3.65, 5.89], "O21": [4.16, 3.73, 11.42], "O23": [4.71, 1.28, 8.87], "O26": [1.4, 2.4, 0.14], "O27": [6.21, 4.71, 6.62], "O32": [2.51, 1.8, 5.65], "O34": [1.61, 3.76, 8.55], "O35": [1.62, 0.72, 8.97], "O37": [12.11, 1.96, 2.93], "O43": [7.51, 2.76, 0.51], "O44": [10.46, 8.59, 10.7], "O45": [3.66, 4.54, 4.43], "O54": [3.32, 2.31, 2.87], "O55": [11.3, 0.35, 6.28], "O59": [6.76, 3.39, 9.44], "O60": [-1.26, 5.66, 9.73], "O61": [0.41, 11.0, 2.93], "O62": [4.1, 0.66, 0.05], "Y64": [11.17, 4.46, 7.96], "Y65": [1.1, 1.97, 7.22], "Y69": [3.68, 4.27, 1.92], "Y74": [8.86, 1.23, 1.23], "Y75": [2.96, 2.6, 10.01], "Y78": [11.45, 3.46, 1.31], "Y79": [1.82, 3.36, 4.3], "Y81": [6.09, 1.54, 10.69], "Y84": [9.89, 3.8, 4.7], "Y85": [9.16, 7.14, 0.22], "Y90": [5.59, 5.09, 10.4], "Y94": [2.77, 5.77, 8.44], "Y97": [5.61, 2.95, 7.68], "Y98": [8.79, 3.89, 10.13], "Cu106": [8.28, 4.65, 7.04]}}]}